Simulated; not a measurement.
{"series": "H replaced by F, on Ge(111), with one H on each top Ge atom", "what_changes": "the coverage", "about": "These values are gathered from the members' own records, and the series may have further members that aren't given here. A pair of members is compared in the methods that have both. The methods disagree on it if two put it in opposite orders, each by more than any stated margin, and it's otherwise too close to tell if one is within that margin. Signs are counted likewise. A percentage is null where the mean size is within the margin. Agreement between methods doesn't show that they're right.", "quantities": [{"quantity": "the mean energy of H(surface) + HF(g) → F(surface) + H₂(g), in eV", "methods_and_checks": ["r²SCAN+rVV10, on the lowest structures that a search on learned potentials and DFT's relaxations found. A mean or a change counts from the starting surface. RPBE, rev-vdW-DF2 and HSE06 are single points on the r²SCAN+rVV10 structures and lattice, and of those only rev-vdW-DF2 has dispersion. The cell keeps the untreated lattice, so a modified layer can be strained. Energies have no zero-point, thermal or spin–orbit terms, and none is a barrier. Against measurements, r²SCAN+rVV10 overbound atoms on metals by a mean 12% of their bonds (28% for halogens), where RPBE erred by 5%, and its shifts of levels were off by 38%. Both missed our marks. No binding energy was checked on a semiconductor."], "members": [{"member": "0.8 per nm², or 1/9 for each (1×1) cell of the unreconstructed face", "note": "The added atoms lie on the surface, and break none of its back bonds.", "r²SCAN+rVV10": -0.42, "RPBE": -0.34, "rev-vdW-DF2": -0.43, "HSE06": -0.22}, {"member": "2.4 per nm², or 1/3 for each (1×1) cell of the unreconstructed face", "note": "The added atoms lie on the surface, and break none of its back bonds.", "r²SCAN+rVV10": -0.4, "RPBE": -0.32, "rev-vdW-DF2": -0.41, "HSE06": -0.2}, {"member": "4.8 per nm², or 2/3 for each (1×1) cell of the unreconstructed face", "note": "The added atoms lie on the surface, and break none of its back bonds.", "r²SCAN+rVV10": -0.34, "RPBE": -0.25, "rev-vdW-DF2": -0.35, "HSE06": -0.14}, {"member": "7.2 per nm², or 1 for each (1×1) cell of the unreconstructed face", "note": "The added atoms lie on the surface, and break none of its back bonds.", "r²SCAN+rVV10": -0.28, "RPBE": -0.19, "rev-vdW-DF2": -0.28, "HSE06": -0.08}], "agreement": {"margin": 0.03, "all methods": {"on_each_member's_sign": {"agree": 4, "disagree": 0}, "on_each_pair's_order": {"agree": 5, "disagree": 0, "too_close_to_tell": 1}}, "RPBE against r²SCAN+rVV10": {"on_each_member's_sign": {"agree": 4, "disagree": 0}, "on_each_pair's_order": {"agree": 5, "disagree": 0, "too_close_to_tell": 1}, "mean_difference": 0.085, "mean_absolute_difference_as_percent_of_the_mean_size": 23.6, "mean_absolute_difference_in_changes_between_members_as_percent_of_their_mean_size": 8.3}, "rev-vdW-DF2 against r²SCAN+rVV10": {"on_each_member's_sign": {"agree": 4, "disagree": 0}, "on_each_pair's_order": {"agree": 5, "disagree": 0, "too_close_to_tell": 1}, "mean_difference": -0.0075, "mean_absolute_difference_as_percent_of_the_mean_size": 2.1, "mean_absolute_difference_in_changes_between_members_as_percent_of_their_mean_size": 6.3}, "HSE06 against r²SCAN+rVV10": {"on_each_member's_sign": {"agree": 4, "disagree": 0}, "on_each_pair's_order": {"agree": 5, "disagree": 0, "too_close_to_tell": 1}, "mean_difference": 0.2, "mean_absolute_difference_as_percent_of_the_mean_size": 55.6, "mean_absolute_difference_in_changes_between_members_as_percent_of_their_mean_size": 0.0}}}, {"quantity": "the rise of the vacuum level over the slab's inside, in eV", "methods_and_checks": ["r²SCAN+rVV10, on the lowest structures that a search on learned potentials and DFT's relaxations found. A mean or a change counts from the starting surface. RPBE, rev-vdW-DF2 and HSE06 are single points on the r²SCAN+rVV10 structures and lattice, and of those only rev-vdW-DF2 has dispersion. The cell keeps the untreated lattice, so a modified layer can be strained. Energies have no zero-point, thermal or spin–orbit terms, and none is a barrier. Against measurements, r²SCAN+rVV10 overbound atoms on metals by a mean 12% of their bonds (28% for halogens), where RPBE erred by 5%, and its shifts of levels were off by 38%. Both missed our marks. No binding energy was checked on a semiconductor."], "members": [{"member": "0.8 per nm², or 1/9 for each (1×1) cell of the unreconstructed face", "r²SCAN+rVV10": 0.31, "RPBE": 0.29, "rev-vdW-DF2": 0.29, "HSE06": 0.32}, {"member": "2.4 per nm², or 1/3 for each (1×1) cell of the unreconstructed face", "r²SCAN+rVV10": 0.92, "RPBE": 0.86, "rev-vdW-DF2": 0.88, "HSE06": 0.96}, {"member": "4.8 per nm², or 2/3 for each (1×1) cell of the unreconstructed face", "r²SCAN+rVV10": 1.86, "RPBE": 1.75, "rev-vdW-DF2": 1.78, "HSE06": 1.95}, {"member": "7.2 per nm², or 1 for each (1×1) cell of the unreconstructed face", "r²SCAN+rVV10": 2.83, "RPBE": 2.65, "rev-vdW-DF2": 2.72, "HSE06": 2.97}], "agreement": {"margin": 0.03, "all methods": {"on_each_member's_sign": {"agree": 4, "disagree": 0}, "on_each_pair's_order": {"agree": 6, "disagree": 0}}, "RPBE against r²SCAN+rVV10": {"on_each_member's_sign": {"agree": 4, "disagree": 0}, "on_each_pair's_order": {"agree": 6, "disagree": 0}, "mean_difference": -0.0925, "mean_absolute_difference_as_percent_of_the_mean_size": 6.3, "mean_absolute_difference_in_changes_between_members_as_percent_of_their_mean_size": 6.2}, "rev-vdW-DF2 against r²SCAN+rVV10": {"on_each_member's_sign": {"agree": 4, "disagree": 0}, "on_each_pair's_order": {"agree": 6, "disagree": 0}, "mean_difference": -0.0625, "mean_absolute_difference_as_percent_of_the_mean_size": 4.2, "mean_absolute_difference_in_changes_between_members_as_percent_of_their_mean_size": 3.6}, "HSE06 against r²SCAN+rVV10": {"on_each_member's_sign": {"agree": 4, "disagree": 0}, "on_each_pair's_order": {"agree": 6, "disagree": 0}, "mean_difference": 0.07, "mean_absolute_difference_as_percent_of_the_mean_size": 4.7, "mean_absolute_difference_in_changes_between_members_as_percent_of_their_mean_size": 5.2}}}, {"quantity": "the energy to take off GeF(g), in eV", "methods_and_checks": ["r²SCAN+rVV10. Each value is one local removal from the lowest structure that a search found, with ligands from within 5 Å. What stays behind was only relaxed, so a value is an upper bound, and can jump by several eV between members with the atom that was within reach and how well its hole heals. All the methods share those structures, so their agreement doesn't make such a jump a trend in etching. None has been checked against a measurement. RPBE, rev-vdW-DF2 and HSE06 are single points on the r²SCAN+rVV10 structures and lattice, and of those only rev-vdW-DF2 has dispersion. The cell keeps the untreated lattice, so a modified layer can be strained. Energies have no zero-point, thermal or spin–orbit terms, and none is a barrier."], "members": [{"member": "0.8 per nm², or 1/9 for each (1×1) cell of the unreconstructed face", "note": "Bonds cut: 3 Ge–Ge. It had 1 of its 1 ligand already. Its own record lists a doubt.", "r²SCAN+rVV10": 4.91, "RPBE": 3.46, "rev-vdW-DF2": 3.99, "HSE06": 4.77}, {"member": "2.4 per nm², or 1/3 for each (1×1) cell of the unreconstructed face", "note": "Bonds cut: 3 Ge–Ge. It had 1 of its 1 ligand already. Its own record lists a doubt.", "r²SCAN+rVV10": 4.9, "RPBE": 3.45, "rev-vdW-DF2": 3.98, "HSE06": 4.75}, {"member": "4.8 per nm², or 2/3 for each (1×1) cell of the unreconstructed face", "note": "Bonds cut: 3 Ge–Ge. It had 1 of its 1 ligand already. Its own record lists a doubt.", "r²SCAN+rVV10": 4.7, "RPBE": 3.19, "rev-vdW-DF2": 3.73, "HSE06": 4.55}, {"member": "7.2 per nm², or 1 for each (1×1) cell of the unreconstructed face", "note": "Bonds cut: 3 Ge–Ge. It had 1 of its 1 ligand already. Its own record lists a doubt.", "r²SCAN+rVV10": 4.47, "RPBE": 2.77, "rev-vdW-DF2": 3.28, "HSE06": 4.38}], "agreement": {"margin": 0.03, "all methods": {"on_each_member's_sign": {"agree": 4, "disagree": 0}, "on_each_pair's_order": {"agree": 5, "disagree": 0, "too_close_to_tell": 1}}, "RPBE against r²SCAN+rVV10": {"on_each_member's_sign": {"agree": 4, "disagree": 0}, "on_each_pair's_order": {"agree": 5, "disagree": 0, "too_close_to_tell": 1}, "mean_difference": -1.53, "mean_absolute_difference_as_percent_of_the_mean_size": 32.2, "mean_absolute_difference_in_changes_between_members_as_percent_of_their_mean_size": 53.3}, "rev-vdW-DF2 against r²SCAN+rVV10": {"on_each_member's_sign": {"agree": 4, "disagree": 0}, "on_each_pair's_order": {"agree": 5, "disagree": 0, "too_close_to_tell": 1}, "mean_difference": -1.0, "mean_absolute_difference_as_percent_of_the_mean_size": 21.1, "mean_absolute_difference_in_changes_between_members_as_percent_of_their_mean_size": 56.6}, "HSE06 against r²SCAN+rVV10": {"on_each_member's_sign": {"agree": 4, "disagree": 0}, "on_each_pair's_order": {"agree": 5, "disagree": 0, "too_close_to_tell": 1}, "mean_difference": -0.133, "mean_absolute_difference_as_percent_of_the_mean_size": 2.8, "mean_absolute_difference_in_changes_between_members_as_percent_of_their_mean_size": 12.5}}}, {"quantity": "the energy to take off GeF₂(g), in eV", "methods_and_checks": ["r²SCAN+rVV10. Each value is one local removal from the lowest structure that a search found, with ligands from within 5 Å. What stays behind was only relaxed, so a value is an upper bound, and can jump by several eV between members with the atom that was within reach and how well its hole heals. All the methods share those structures, so their agreement doesn't make such a jump a trend in etching. None has been checked against a measurement. RPBE, rev-vdW-DF2 and HSE06 are single points on the r²SCAN+rVV10 structures and lattice, and of those only rev-vdW-DF2 has dispersion. The cell keeps the untreated lattice, so a modified layer can be strained. Energies have no zero-point, thermal or spin–orbit terms, and none is a barrier."], "members": [{"member": "2.4 per nm², or 1/3 for each (1×1) cell of the unreconstructed face", "note": "Bonds cut: 3 Ge–Ge, 1 Ge–H and 2 Ge–F. It had none of its 2 ligands, and took 2 from other atoms.", "r²SCAN+rVV10": 4.14, "RPBE": 2.59, "rev-vdW-DF2": 3.06, "HSE06": 3.84}, {"member": "4.8 per nm², or 2/3 for each (1×1) cell of the unreconstructed face", "note": "Bonds cut: 3 Ge–Ge and 1 Ge–F. It had 1 of its 2 ligands, and took 1 from other atoms. Its own record lists a doubt.", "r²SCAN+rVV10": 3.44, "RPBE": 1.79, "rev-vdW-DF2": 2.25, "HSE06": 3.26}, {"member": "7.2 per nm², or 1 for each (1×1) cell of the unreconstructed face", "note": "Bonds cut: 3 Ge–Ge and 1 Ge–F. It had 1 of its 2 ligands, and took 1 from other atoms. Its own record lists a doubt.", "r²SCAN+rVV10": 3.03, "RPBE": 1.3, "rev-vdW-DF2": 1.76, "HSE06": 2.83}], "agreement": {"margin": 0.03, "all methods": {"on_each_member's_sign": {"agree": 3, "disagree": 0}, "on_each_pair's_order": {"agree": 3, "disagree": 0}}, "RPBE against r²SCAN+rVV10": {"on_each_member's_sign": {"agree": 3, "disagree": 0}, "on_each_pair's_order": {"agree": 3, "disagree": 0}, "mean_difference": -1.64, "mean_absolute_difference_as_percent_of_the_mean_size": 46.5, "mean_absolute_difference_in_changes_between_members_as_percent_of_their_mean_size": 16.2}, "rev-vdW-DF2 against r²SCAN+rVV10": {"on_each_member's_sign": {"agree": 3, "disagree": 0}, "on_each_pair's_order": {"agree": 3, "disagree": 0}, "mean_difference": -1.18, "mean_absolute_difference_as_percent_of_the_mean_size": 33.4, "mean_absolute_difference_in_changes_between_members_as_percent_of_their_mean_size": 17.1}, "HSE06 against r²SCAN+rVV10": {"on_each_member's_sign": {"agree": 3, "disagree": 0}, "on_each_pair's_order": {"agree": 3, "disagree": 0}, "mean_difference": -0.227, "mean_absolute_difference_as_percent_of_the_mean_size": 6.4, "mean_absolute_difference_in_changes_between_members_as_percent_of_their_mean_size": 10.8}}}, {"quantity": "the energy to take off GeF₄(g), in eV", "methods_and_checks": ["r²SCAN+rVV10. Each value is one local removal from the lowest structure that a search found, with ligands from within 5 Å. What stays behind was only relaxed, so a value is an upper bound, and can jump by several eV between members with the atom that was within reach and how well its hole heals. All the methods share those structures, so their agreement doesn't make such a jump a trend in etching. None has been checked against a measurement. RPBE, rev-vdW-DF2 and HSE06 are single points on the r²SCAN+rVV10 structures and lattice, and of those only rev-vdW-DF2 has dispersion. The cell keeps the untreated lattice, so a modified layer can be strained. Energies have no zero-point, thermal or spin–orbit terms, and none is a barrier."], "members": [{"member": "4.8 per nm², or 2/3 for each (1×1) cell of the unreconstructed face", "note": "Bonds cut: 3 Ge–Ge and 3 Ge–F. It had 1 of its 4 ligands, and took 3 from other atoms. Its own record lists a doubt.", "r²SCAN+rVV10": 4.58, "RPBE": 2.93, "rev-vdW-DF2": 3.5, "HSE06": 4.31}, {"member": "7.2 per nm², or 1 for each (1×1) cell of the unreconstructed face", "note": "Bonds cut: 3 Ge–Ge and 3 Ge–F. It had 1 of its 4 ligands, and took 3 from other atoms. With the rest in its lowest known form it would be 3.97 eV in r²SCAN+rVV10, by a run with a doubt. Its own record lists a doubt.", "r²SCAN+rVV10": 4.15, "RPBE": 2.31, "rev-vdW-DF2": 2.96, "HSE06": 3.88}], "agreement": {"margin": 0.03, "all methods": {"on_each_member's_sign": {"agree": 2, "disagree": 0}, "on_each_pair's_order": {"agree": 1, "disagree": 0}}, "RPBE against r²SCAN+rVV10": {"on_each_member's_sign": {"agree": 2, "disagree": 0}, "on_each_pair's_order": {"agree": 1, "disagree": 0}, "mean_difference": -1.75, "mean_absolute_difference_as_percent_of_the_mean_size": 40.0, "mean_absolute_difference_in_changes_between_members_as_percent_of_their_mean_size": 44.2}, "rev-vdW-DF2 against r²SCAN+rVV10": {"on_each_member's_sign": {"agree": 2, "disagree": 0}, "on_each_pair's_order": {"agree": 1, "disagree": 0}, "mean_difference": -1.14, "mean_absolute_difference_as_percent_of_the_mean_size": 26.0, "mean_absolute_difference_in_changes_between_members_as_percent_of_their_mean_size": 25.6}, "HSE06 against r²SCAN+rVV10": {"on_each_member's_sign": {"agree": 2, "disagree": 0}, "on_each_pair's_order": {"agree": 1, "disagree": 0}, "mean_difference": -0.27, "mean_absolute_difference_as_percent_of_the_mean_size": 6.2, "mean_absolute_difference_in_changes_between_members_as_percent_of_their_mean_size": 0.0}}}]}